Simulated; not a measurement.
{"formula": "V3Te4", "space_group": "C2/m", "property": "electric field gradients and quadrupole couplings", "method": {"name": "r²SCAN", "program": "dft", "known_error": "In our tests on 74 crystals, none a known magnet or with a U, 83 quadrupole couplings lay typically 10% from the measured ones, but small ones can be far off, and in four salts with nearly degenerate d orbitals Fe's Mössbauer splittings were mostly 1.6 to 3 times too large."}, "notes": ["The gradients are for atoms at rest. Vzz is the tensor's principal value of largest size. A coupling is the size of eQVzz/h, for the isotope's tabulated quadrupole moment Q (Stone, IAEA, INDC(NDS)-0833, 2021). A site's number counts its element's sites in the structure's order.", "Spin–orbit coupling is left out, which can move the gradients at and beside Te. In our tests it moved some heavy elements' by next to nothing, and Bi's in Bi₂Se₃ by over half.", "The gradients are those of the magnetic state, whose order, uneven filling of the orbitals or slight distortion can give a site a gradient or an asymmetry that the structure's symmetry forbids. Where it makes a site's atoms differ, the largest is given. An NQR line leaves out the hyperfine field of that order, which would split it.", "The remaining notes are on the crystal's structure and ground state.", "r²SCAN can give a metal moments that are too large, or that the real one lacks, and can choose the wrong order.", "r²SCAN's large moments on V made several metals' volumes over 5% too large in our tests."], "caution": "Some of these results are doubtful; see the notes after them.", "values": {"sites": {"V1": {"Vzz_1e21_V_per_m2": 1.89, "asymmetry": 0.35, "Vzz_axis": "at 68° to its shortest bond (to Te)", "isotope": "51V", "quadrupole_coupling_size_MHz": 2.37, "highest_NQR_line_MHz": 0.502}, "V2": {"Vzz_1e21_V_per_m2": 1.23, "asymmetry": 0.08, "Vzz_axis": "at 65° to its shortest bond (to Te)", "isotope": "51V", "quadrupole_coupling_size_MHz": 1.55, "highest_NQR_line_MHz": 0.331}, "Te1": {"Vzz_1e21_V_per_m2": 6.14, "asymmetry": 0.84}, "Te2": {"Vzz_1e21_V_per_m2": -6.27, "asymmetry": 0.03}}}, "structure": {"cell": {"a": 14.365, "b": 3.998, "c": 6.931, "beta": 120.4}, "sites": [["V", "2a", 0, 0, 0], ["V", "4i", 0.2571, 0, 0.2268], ["Te", "4i", 0.1134, 0, 0.7749], ["Te", "4i", 0.3647, 0, 0.7042]], "relaxed_in": "r²SCAN", "starting_structure": "a calculated one from the Alexandria database"}, "ground_state": {"method": "r²SCAN", "program": "dft", "energy_above_hull_meV_per_atom": 0, "magnetic_order": "ferromagnetic", "kind_of_order_is_decided_in_this_method": false}, "notes_on_the_results": {"notes": ["By Löwdin's projections, V1's d orbitals hold 3.85 electrons, and dxy + dx²−y² − (dxz + dyz)/2 − dz² is +0.16, with z along the axis of Vzz; V2's d orbitals hold 3.83 electrons, and dxy + dx²−y² − (dxz + dyz)/2 − dz² is +0.12, with z along the axis of Vzz. These counts move charge from anions to cations, so they compare only between sites with like neighbours, and to about 0.03 electron. A positive imbalance makes Vzz more positive, but uneven p orbitals, which aren't counted, often outweigh it.", "At Te1 and Te2, a coarser mesh of k-points may change the gradient by up to a quarter, or by 0.04 × 10²¹ V/m² where it is small.", "Where the asymmetry is near 1, Vzz's sign and axis say little.", "The remaining notes are on the crystal's structure and ground state.", "The crystal's relaxation moved far from the starting structure.", "Learned potentials relaxed some other structures of this formula and put them higher, and DFT didn't calculate them, so one may still be lower.", "The magnetic order is undecided, since the lowest states are too close to rank with confidence."]}, "run_times": {"this_property": ["r²SCAN single point with electric field gradients, 2 runs (7 atoms, spin-polarised): 46 s (1,152 k-points) and 97 s (2,916 k-points) on 16 vCPUs (AMD EPYC).", "r²SCAN single point (7 atoms, 640 k-points, spin-polarised): 24 s on 16 vCPUs (AMD EPYC).", "Together these used 45 vCPU-minutes."]}}